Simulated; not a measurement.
{"formula": "PS2F", "space_group": "Pnna", "property": "lattice thermal conductivity", "of": {"temperature_K": 600}, "method": {"name": "the phonons' Boltzmann equation with three-phonon, four-phonon and isotope scattering, and wave-like tunnelling between branches, on forces from r²SCAN+rVV10", "program": "The DFT code, phono3py 4.13 and FourPhonon 1.3, with our own scripts for the force constants", "known_error": "In our tests near 300 K, some in PBEsol, crystals that were too anharmonic for this method or had imaginary modes came out at 0.3 to 4 times the measured value."}, "notes": ["The crystal is taken as perfectly ordered, and any mixing of its elements on one kind of site, as in a solid solution, would usually lower the conductivity, and greatly if their masses differ widely.", "Wavevectors q are in the reciprocal axes of the conventional cell.", "The remaining notes are on the crystal's structure and ground state.", "The gap in r²SCAN+rVV10 is typically 20 to 30% too narrow, by our tests."], "caution": "Some of these results are doubtful; see the notes after them.", "structure": {"cell": {"a": 5.874, "b": 6.313, "c": 9.114}, "sites": [["P", "4c", 0.25, 0, 0.0492], ["S", "8e", 0.0529, 0.2242, 0.9507], ["F", "4c", 0.25, 0, 0.2233]], "relaxed_in": "r²SCAN+rVV10", "starting_structure": "a calculated one from the Alexandria database"}, "values": {"conductivity_W_per_m_K": null}, "ground_state": {"method": "r²SCAN+rVV10", "program": "dft", "energy_above_hull_meV_per_atom": 112, "magnetic_order": "none"}, "notes_on_the_results": {"notes": ["The conductivity isn't settled, since at 600 K the calculated widths of its phonons are on average 8.0% of their frequencies, and we trust this perturbation theory only up to 8%. Without four-phonon scattering, whose calculated rates are unsure once they are so high, the mean width would be 3.6%. The fitted force constants give no imaginary phonon.", "Much of the heat would pass by tunnelling between modes, which this method overestimates in a crystal of weakly bound layers, chains or molecules. The solution itself came to 1.06 W/(m K), as a mean over directions. That and the figures below may be far off, and count as no values. In our tests, crystals that were too anharmonic mostly came out at 0.4 to 0.9 times their measured conductivities, but CuI at 4 times. The force constants were fitted to the forces in 86 randomly displaced supercells, with Born charges found by perturbation theory with r²SCAN.", "By direction, the solution came to 2.46 W/(m K) along a, 0.33 along b and 0.38 along c. The lowest isn't settled, since much of it is tunnelling between modes, which this method overestimates across weakly bound layers or chains. The middle principal value, 0.38, may be too high, since 60% of it is tunnelling between modes, which this method overestimates across weakly bound chains or molecules.", "The heat capacity is 1.83 MJ/(m³ K). In displacements as large as classical thermal motion's, the cubic forces are 20% of the harmonic ones. The strongest bonds set that figure, which says little of a loosely held atom. Over all the modes, most of which carry little heat, the phonons' widths are on average 8.0% of their frequencies, and would be 3.6% without four-phonon scattering. Four-phonon collisions make 36% of the scattering of those that carry the heat.", "Half of the heat is carried by phonons below 115 cm⁻¹, and nine tenths below 369, in a spectrum that reaches 821 and whose widest gap runs from 482 to 611. Half is carried by free paths of over 2.4 nm, in modes that hold 4.5% of the heat capacity. Half is carried by phonons that are faster than 3.0 km/s, and half by those that live longer than 0.71 ps. These medians follow whichever modes still carry the heat, so more scattering can raise them.", "By frequency, in steps of 50 cm⁻¹ from zero, the shares of the heat are 17, 24, 12, 10, 13, 8, 3, 8 and 2%, with 3% above 450. By branch, counted from the lowest at each wavevector, the first 6 carry 4, 6, 6, 7, 8 and 8%, and the other 42 together 61%.", "These are the 8 modes with the largest shares of the heat on this mesh of 405 wavevectors, each with its number of equivalent wavevectors, its frequency, speed and lifetime, and their joint share: branch 5 at q = (1/9, 2/9, 1/5), ×8, 54 cm⁻¹, 4.8 km/s, 1.6 ps, 1.4%; branch 6 at q = (1/9, 1/9, 1/5), ×8, 57 cm⁻¹, 6.1 km/s, 1.0 ps, 1.4%; branch 5 at q = (1/9, 1/9, 2/5), ×8, 53 cm⁻¹, 5.1 km/s, 1.2 ps, 1.2%; branch 36 at q = (1/9, 1/9, 1/5), ×8, 395 cm⁻¹, 12 km/s, 0.24 ps, 1.1%; branch 6 at q = (1/9, 1/9, 0), ×4, 58 cm⁻¹, 6.4 km/s, 1.3 ps, 1.0%; branch 3 at q = (1/9, 4/9, 1/5), ×8, 49 cm⁻¹, 4.0 km/s, 1.5 ps, 0.9%; branch 6 at q = (1/9, 2/9, 0), ×4, 59 cm⁻¹, 6.2 km/s, 1.2 ps, 0.8%; branch 6 at q = (1/9, 2/9, 1/5), ×8, 58 cm⁻¹, 6.0 km/s, 0.61 ps, 0.8%. The modes nearest Γ also stand for the longer waves that the mesh misses, so their shares, and those of the lowest frequencies, depend on the mesh. The four-phonon rates are sampled at random, so the lifetime and share of a mode that is scattered mostly that way can be far off.", "It would be 76% higher without four-phonon scattering, 1% higher with one isotope of each element, and 1% lower by relaxation times, which treat every collision as resisting the flow. The rise without four-phonon scattering is more than those collisions' share suggests, partly since it rests on modes with little other scattering, which are sampled coarsely. Tunnelling between modes gives 27% of it, or 0.28 W/(m K), which is left out of the shares of the heat above. Our own correction for the longest sound waves, which phono3py's mesh samples poorly, gives 2% of the conductivity. In grains of 100 nm, whose walls scatter every phonon, it is 1.03 W/(m K), or 97% as much. That includes 0.28 W/(m K) of tunnelling, which was calculated again with the walls' scattering added to the modes' widths. Of the heat in those grains, tunnelling aside, half is carried below 116 cm⁻¹ and nine tenths below 369, and the lowest three branches carry 16%. Tunnelling isn't calculated again for the mean values without four-phonon scattering and with one isotope of each element, but is held at 0.28 W/(m K).", "By the fitted force constants, the lowest optical mode at Γ is 28 cm⁻¹, moving the atoms mostly along a, with 63% of its kinetic energy on S, 27% on P and 10% on F; and the lowest mode of the waves that double the cell, at q = (0, 1/2, 1/2), is 17 cm⁻¹, moving the atoms mostly along a, with 59% of its kinetic energy on S, 27% on P and 14% on F. Under 40 cm⁻¹ the fit can be off by tens of cm⁻¹, and can hide a weak instability. A mode can be low because its atoms are heavy, so these shares needn't show which atom is held most loosely.", "At 600 K its phonons are strongly damped. Heat then also shifts their frequencies, which is left out, and can change the value by a third or more.", "In its harmonic spectrum, by frozen waves, a mode at Γ or on the zone's boundary is too soft, beside the calculation's noise, to be sure of its frequency or that it's real.", "The remaining notes are on the crystal's structure and ground state.", "The crystal's relaxation began in space group P2_1/c with 16 atoms in the primitive cell, and ended within 0.03 Å of the higher symmetry of space group Pnna."]}, "run_times": {"this_property": ["Drawing of randomly displaced supercells: 2 s on 4 vCPUs (AMD EPYC).", "r²SCAN+rVV10 single point, 90 runs: from 6 s (48 atoms, 4 k-points) to 19 s (80 atoms, 4 k-points) on 16 vCPUs, summing to 14 min.", "r²SCAN DFPT permittivity and Born charges with their ground state (16 atoms, 48 k-points, further k-points of its own for the field's response): 25 s on 16 vCPUs (AMD EPYC).", "phono3py and FourPhonon, phonon Boltzmann transport with three-phonon scattering and randomly sampled four-phonon processes, after a fit of force constants to given forces (16 atoms, 405 three-phonon q-points): 3.8 min on 16 vCPUs (AMD EPYC).", "Together these used 5.0 vCPU-hours."]}}